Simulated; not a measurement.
{"formula": "CsTi2Cl7", "space_group": "P2_1/m", "property": "surface energy and band edges", "of": {"face": "(0 0 1)", "termination": "Cs (out of CsCl3), with 3 Cl (out of CsCl3) at 1.92 Å and Ti2Cl at 3.57 Å beneath it as cut"}, "method": {"name": "r²SCAN+U+rVV10 (U = 1.4 eV on Ti) on a slab, with HSE06 for the band edges that are marked so", "program": "dft", "known_error": "Magnets with a gap are untested, and on ten faces of other crystals ionisation energies were on average 0.8 eV too low in r²SCAN and 0.4 eV off in HSE06, and up to 1.7 and 1.1 too low. No slab in those tests had a U."}, "notes": ["The slab was started in the crystal's magnetic order, and no other was tried at the face.", "The band edges are the crystal's own, and leave out the face's states in the gap.", "The moments are sizes, for each element's outermost atoms, however deep those lie. Each is within a sphere whose radius is about 0.4 of its atom's shortest bond, so a change in that bond at the face changes the value by that alone.", "The cut isn't flat, but goes round some atoms.", "The cut breaks 19.1 Cs–Cl (3.55 to 3.71 Å) bonds per nm², for the two new faces together.", "In the slab's middle, the orbitals that have a U started from the crystal's own filling. Near its faces they went on from a thinner slab's, which had started from that too. The free atoms were slightly shaken. The outer ions' other fillings weren't searched, and one may lie lower.", "The slab is bare and stoichiometric. A learned potential (PET-OMat) chose its cut and starting positions, from which r²SCAN+U+rVV10 relaxed it, with its middle held. A reconstruction may have been missed.", "The remaining notes are on the crystal's structure and ground state.", "In our tests on five chlorides and bromides, the gap in r²SCAN with a U was up to 1.5 eV too narrow.", "r²SCAN+U+rVV10 can choose the wrong magnetic order, or give one to a crystal that really has none.", "A U can give moments to a compound with one d electron that really has none, as it does the metal SrVO₃, and VO₂, whose ions really pair."], "caution": "Some of these results are doubtful; see the notes after them.", "values": {"surface_energy_J_per_m2": 0.3, "ionisation_energy_eV": 4.13, "electron_affinity_eV": 2.23, "ionisation_energy_hse06_eV": 4.59, "electron_affinity_hse06_eV": 1.78, "gap_at_face_eV": 1.7, "empty_surface_states_below_conduction_bottom_eV": 0.21, "tensile_surface_stress_averaged_over_directions_N_per_m": -0.1, "outer_atoms_move_out_from_slab_middle_A": {"Cs": -0.47}, "moment_within_spheres_of_topmost_atoms_μB": {"Ti": 0.79}, "their_moment_within_spheres_in_the_crystal_μB": {"Ti": 0.79}}, "structure": {"cell": {"a": 6.27, "b": 11.711, "c": 7.209, "beta": 90.96}, "sites": [["Cs", "2e", 0.0585, 0.25, 0.3627], ["Ti", "4f", 0.4054, 0.1102, 0.8546], ["Cl", "2e", 0.1062, 0.25, 0.8644], ["Cl", "2e", 0.5621, 0.25, 0.6363], ["Cl", "2e", 0.5544, 0.25, 0.0891], ["Cl", "4f", 0.2503, 0.004, 0.6264], ["Cl", "4f", 0.2647, 0.5006, 0.1132]], "relaxed_in": "r²SCAN+U+rVV10 (U = 1.4 eV on Ti)", "starting_structure": "a calculated one from the Materials Project", "slab": {"atoms": 60, "thickness_A": 21.6, "surface_cell": {"a": 6.27, "b": 11.71, "gamma": 90.0}}}, "ground_state": {"method": "r²SCAN+U+rVV10", "program": "dft", "energy_above_hull_meV_per_atom": 7, "magnetic_order": "antiferromagnetic"}, "notes_on_the_results": {"notes": ["In HSE06 the crystal and the slab may have their open shells in different states, so its band edges are less sure.", "Another cut of this face gives 0.19 J/m².", "The remaining notes are on the crystal's structure and ground state.", "The crystal lies 7 meV per atom above another structure of this formula, a measured one (COD 1540763) in space group P2/c."]}, "run_times": {"this_property": ["The learned potential PET-OMat, first guess at the structure, which DFT may not use (20 atoms): 15 s on 4 vCPUs (AMD EPYC).", "The learned potential PET-OMat, screening and relaxations of candidate slabs, 4 runs: from 53 s (at most 96 atoms, 1 face) to 3.5 min (at most 96 atoms, 12 faces) on 16 vCPUs, summing to 8.6 min.", "r²SCAN+U+rVV10 relaxation in a fixed cell, 11 runs (spin-polarised): from 33 s (20 atoms, 24 k-points, 5 steps) to 7.0 min (100 atoms, 4 k-points, cell with vacuum, 6 steps) on 16 vCPUs, summing to 28 min.", "r²SCAN+U+rVV10 single point, 15 runs (spin-polarised): from 12 s (20 atoms, 24 k-points) to 4.5 min (100 atoms, 6 k-points, cell with vacuum) on 16 vCPUs, summing to 19 min.", "r²SCAN+U+rVV10 single point with band energies, 5 runs (spin-polarised): from 28 s (20 atoms, 18 k-points, bands at 1 k-point) to 19 min (100 atoms, 6 k-points, bands at 14 k-points, cell with vacuum) on 16 vCPUs, summing to 30 min.", "HSE06 single point with band energies (20 atoms, 18 k-points, bands at 5 k-points, spin-polarised): 66 s on 32 vCPUs (Intel Xeon).", "HSE06 single point (60 atoms, 4 k-points, spin-polarised, cell with vacuum): 2.3 h on 32 vCPUs (Intel Xeon).", "HSE06 single point, 3 runs (40 atoms, 4 k-points, spin-polarised, cell with vacuum): 60 to 85 min each on 16 vCPUs (Intel Xeon), summing to 3.8 h.", "Together these used 157 vCPU-hours.", "These runs were for 4 cuts of its faces together."]}}